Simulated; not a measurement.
{"formula": "LiNiIrO4", "space_group": "Imma", "property": "magnetic ground state among collinear orders", "method": {"name": "r²SCAN+U (U = 2.4 eV on Ni)", "program": "dft", "known_error": "On oxides and halides with a U in our tests, it told rightly whether a magnet has a net moment or is an antiferromagnet in 158 of 184, missed measured ordered moments by 0.3 μB on average, and gave an order to 10 of 11 that really have none. Its competing phases and elements may have used any of our builds. Put on one zero, their energies agreed within 0.13 meV per atom in nine of ten, but about one magnetic run in fifty ended in another state."}, "notes": ["The moments are spins alone, and a site's is that within a sphere whose radius is about 0.4 of its atom's shortest bond. That holds only a third to three quarters of a 4d or 5d ion's spin.", "A label such as O1 counts that element's sites, in the structure's order.", "The values with spin–orbit coupling rest on a further run, with no atom moved and the spins started along c. All the others leave it out.", "With spin–orbit coupling a gap in r²SCAN+U is usually too narrow, so it needn't be nearer the real one than the gap without.", "The magnetic orders were compared without spin–orbit coupling, which is strong on Ir, and can change which is lowest."], "caution": "Some of these results are doubtful; see the notes after them.", "structure": {"cell": {"a": 5.86, "b": 6.16, "c": 8.386}, "sites": [["Li", "4e", 0, 0.25, 0.6361], ["Ni", "4c", 0.25, 0.25, 0.25], ["Ir", "4a", 0, 0, 0], ["O", "8h", 0, 0.0268, 0.2279], ["O", "8i", 0.2203, 0.25, 0.9987]], "relaxed_in": "r²SCAN+U (U = 2.4 eV on Ni)", "starting_structure": "a calculated one from the Alexandria database"}, "values": {"magnetic_order": "ferrimagnetic", "kind_of_order_is_decided_in_this_method": true, "net_moment_μB_per_formula_unit": 0.0, "site_moments_μB": {"Ni": 1.56, "Ir": -0.78, "O1": -0.17}, "with_spin_orbit": {"sizes_of_spin_moments_μB": {"Ni": 1.55, "Ir": 0.73, "O": {"from": 0.02, "to": 0.17}}, "net_spin_moment_μB_per_formula_unit": 0.09}, "without_it_on_the_same_k_points": {"sizes_of_spin_moments_μB": {"Ni": 1.56, "Ir": 0.78, "O": {"from": 0.03, "to": 0.17}}, "net_spin_moment_μB_per_formula_unit": 0.0}, "list_of_orders": [{"order": "the ground state's order (spins opposed in none of the Ni–Ni pairs at 2.95 Å, all of the Ir–Ni pairs at 2.98 Å and none of the Ir–Ir pairs at 3.06 Å)", "energy_meV_per_magnetic_atom": -152}, {"order": "spins opposed in half of the Ni–Ni pairs at 2.95 Å, 3/4 of the Ir–Ni pairs at 2.98 Å and half of the Ir–Ir pairs at 3.06 Å", "energy_meV_per_magnetic_atom": -126}, {"order": "spins opposed in all of the Ni–Ni pairs at 2.95 Å, half of the Ir–Ni pairs at 2.98 Å and none of the Ir–Ir pairs at 3.06 Å", "energy_meV_per_magnetic_atom": -109}, {"order": "parallel spins (0.6 μB on Ir)", "energy_meV_per_magnetic_atom": 0}]}, "ground_state": {"method": "r²SCAN+U", "program": "dft", "energy_above_hull_meV_per_atom": 24}, "notes_on_the_results": {"notes": ["By their coarse meshes of k-points, the list's energies can be several meV off.", "Spins are parallel out to 2.93 Å, and opposed in all of the Ir–Ni pairs at 2.99 Å and in none of the Ir–Ir pairs at 3.08 Å.", "This is the lowest state found from 12 collinear starts. The list's distances and energies, per Ni or Ir atom, are from rougher runs with fewer k-points, on the structure relaxed from parallel spins. With the two compared states relaxed and with the full k-points, this state lies 156 meV per Ni or Ir atom below parallel spins. The list leaves out further states, from −109 up.", "The electrons with a U may settle in several states, and this is the lowest that a search found in this cell.", "The crystal has moments on Ir, which has no U, and in our tests on such compounds so narrow a gap in r²SCAN+U was typically a seventh of HSE06's."]}}